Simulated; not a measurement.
{"series": "Scattering at the faces of Os2Al3 (Os2Al3 type), flat and bare", "what_changes": "the face", "about": "These values are gathered from the members' own records, and the series may have further members that aren't given here. A pair of members is compared in the methods that have both. The methods disagree on it if two put it in opposite orders, each by more than any stated margin, and it's otherwise too close to tell if one is within that margin. Signs are counted likewise. A percentage is null where the mean size is within the margin. Agreement between methods doesn't show that they're right.", "quantities": [{"quantity": "drift_lost", "methods_and_checks": ["Plane-wave PAW DFT in the DFT code gave the probabilities with which the face reflects each Bloch state at the Fermi level of a half-infinite crystal into each other one. Boltzmann's equation then gave what that costs a current along the face, with the crystal's own band velocities and one mean free path for all states. Nothing is fitted. Each face is flat, and was relaxed in r²SCAN in its smallest repeat. All methods share those structures. Faces and their endings were chosen by their geometry, and not by their energies. drift_lost is 0 for a face that keeps every electron's velocity along it, and 1 for a diffuse one, and it passes 1 where electrons are turned back. One minus it is the specularity that gives a thick film the same resistivity under Fuchs' boundary condition on this crystal's own Fermi surface. That isn't the one that the free-electron formula would fit, nor the share that keeps its wavevector. The added resistivity times the thickness is for one such face on a film that is much thicker than the mean free path, and doesn't depend on that path. Both are means over the current's directions in the face, unless one is named. A point defect's cross-section is the rise in drift_lost over the flat bare face's, times the area for each defect. The atoms are frozen. Left out are roughness on scales beyond the cell, any conduction by surface states or by a covering layer itself, collisions while an electron lingers at the face, and a thin film's own quantised bands. This method missed its lab check. The main method differed from 14 measured rises in resistivity of thin single-crystal films, of 6 elemental metals, by a factor of 1.8 on average (all too low), with a guessed roughness or cover and the other face diffuse. In the one magnet it was over fourfold too low. It differed from 12 measured effects of covering or roughening a face by a factor of 2.0 on average, and on differences between one metal's covers did hardly better than predicting none. Nearly all of those measurements are from one laboratory. No compound has a firm check. Earlier calculations of scattering at faces missed too. For adsorbates in eight small cells, a cutoff of 570 eV, a thicker slab and a denser self-consistent mesh each moved drift_lost by at most 1.5%, four times the summed k-points by at most 3% (but one bare face's by 7%), and a deeper and finer relaxation by at most 6%. Cells 1.5 times as wide moved it by at most 3% for four rough faces and by +13% for an oxidised one, and raised four lone adsorbates' cross-sections by 0 to 23%. A smearing of 0.2 eV can itself change a face's reflections. Quantum wave packets, in tight-binding models fitted to DFT, were run on wide unrelaxed films 4 to 10 nm thick, with a lifetime of 15 fs. Their rise over the bulk's resistivity was the following multiple of this model's for the same finite film: 1.07 to 1.4 for rough Cu(111) and Cu(100), 1.4 to 1.6 for rough Rh(111), 1.6 to 2.4 for rough Mo(100), 0.8 to 0.9 for flat Cu(111), 1.2 to 1.3 for flat Rh(111), and 1.6 to 1.9 for flat Mo(100). On flat Cu(100) they gave a rise of 2 to 4%, where this model gives under 0.5%."], "members": [{"member": "Os2Al3(001), ending in Al that lies 1.26 Å above the next layer, of Os", "r²SCAN": 0.006, "PBEsol": 0.006, "LAK": 0.008, "PBEsol+SOC": 0.001}, {"member": "Os2Al3(110)", "note": "Its values are averaged over the thermal window at 300 K, and aren't the Fermi level's alone. With one lifetime in place of one path, its drift_lost in r²SCAN is 0.43.", "r²SCAN": 0.318, "PBEsol": 0.355, "LAK": 0.299, "PBEsol+SOC": 0.325}], "agreement": {"margin": 0.02, "all methods": {"on_each_member's_sign": {"agree": 1, "disagree": 0, "too_close_to_tell": 1}, "on_each_pair's_order": {"agree": 1, "disagree": 0}}, "PBEsol against r²SCAN": {"on_each_member's_sign": {"agree": 1, "disagree": 0, "too_close_to_tell": 1}, "on_each_pair's_order": {"agree": 1, "disagree": 0}, "mean_difference": 0.0185, "mean_absolute_difference_as_percent_of_the_mean_size": 11.4, "mean_absolute_difference_in_changes_between_members_as_percent_of_their_mean_size": 11.9}, "LAK against r²SCAN": {"on_each_member's_sign": {"agree": 1, "disagree": 0, "too_close_to_tell": 1}, "on_each_pair's_order": {"agree": 1, "disagree": 0}, "mean_difference": -0.0085, "mean_absolute_difference_as_percent_of_the_mean_size": 6.5, "mean_absolute_difference_in_changes_between_members_as_percent_of_their_mean_size": 6.7}, "PBEsol+SOC against r²SCAN": {"on_each_member's_sign": {"agree": 1, "disagree": 0, "too_close_to_tell": 1}, "on_each_pair's_order": {"agree": 1, "disagree": 0}, "mean_difference": 0.001, "mean_absolute_difference_as_percent_of_the_mean_size": 3.7, "mean_absolute_difference_in_changes_between_members_as_percent_of_their_mean_size": 3.8}}}, {"quantity": "one face's added resistivity times the film's thickness, in µΩ cm nm", "methods_and_checks": ["Plane-wave PAW DFT in the DFT code gave the probabilities with which the face reflects each Bloch state at the Fermi level of a half-infinite crystal into each other one. Boltzmann's equation then gave what that costs a current along the face, with the crystal's own band velocities and one mean free path for all states. Nothing is fitted. Each face is flat, and was relaxed in r²SCAN in its smallest repeat. All methods share those structures. Faces and their endings were chosen by their geometry, and not by their energies. drift_lost is 0 for a face that keeps every electron's velocity along it, and 1 for a diffuse one, and it passes 1 where electrons are turned back. One minus it is the specularity that gives a thick film the same resistivity under Fuchs' boundary condition on this crystal's own Fermi surface. That isn't the one that the free-electron formula would fit, nor the share that keeps its wavevector. The added resistivity times the thickness is for one such face on a film that is much thicker than the mean free path, and doesn't depend on that path. Both are means over the current's directions in the face, unless one is named. A point defect's cross-section is the rise in drift_lost over the flat bare face's, times the area for each defect. The atoms are frozen. Left out are roughness on scales beyond the cell, any conduction by surface states or by a covering layer itself, collisions while an electron lingers at the face, and a thin film's own quantised bands. This method missed its lab check. The main method differed from 14 measured rises in resistivity of thin single-crystal films, of 6 elemental metals, by a factor of 1.8 on average (all too low), with a guessed roughness or cover and the other face diffuse. In the one magnet it was over fourfold too low. It differed from 12 measured effects of covering or roughening a face by a factor of 2.0 on average, and on differences between one metal's covers did hardly better than predicting none. Nearly all of those measurements are from one laboratory. No compound has a firm check. Earlier calculations of scattering at faces missed too. For adsorbates in eight small cells, a cutoff of 570 eV, a thicker slab and a denser self-consistent mesh each moved drift_lost by at most 1.5%, four times the summed k-points by at most 3% (but one bare face's by 7%), and a deeper and finer relaxation by at most 6%. Cells 1.5 times as wide moved it by at most 3% for four rough faces and by +13% for an oxidised one, and raised four lone adsorbates' cross-sections by 0 to 23%. A smearing of 0.2 eV can itself change a face's reflections. Quantum wave packets, in tight-binding models fitted to DFT, were run on wide unrelaxed films 4 to 10 nm thick, with a lifetime of 15 fs. Their rise over the bulk's resistivity was the following multiple of this model's for the same finite film: 1.07 to 1.4 for rough Cu(111) and Cu(100), 1.4 to 1.6 for rough Rh(111), 1.6 to 2.4 for rough Mo(100), 0.8 to 0.9 for flat Cu(111), 1.2 to 1.3 for flat Rh(111), and 1.6 to 1.9 for flat Mo(100). On flat Cu(100) they gave a rise of 2 to 4%, where this model gives under 0.5%."], "members": [{"member": "Os2Al3(001), ending in Al that lies 1.26 Å above the next layer, of Os", "r²SCAN": 0.07, "PBEsol": 0.06, "LAK": 0.09, "PBEsol+SOC": 0.02}, {"member": "Os2Al3(110)", "note": "Its values are averaged over the thermal window at 300 K, and aren't the Fermi level's alone. With one lifetime in place of one path, its drift_lost in r²SCAN is 0.43.", "r²SCAN": 18.39, "PBEsol": 19.6, "LAK": 17.23, "PBEsol+SOC": 19.32}], "agreement": {"margin": 0.3, "all methods": {"on_each_member's_sign": {"agree": 1, "disagree": 0, "too_close_to_tell": 1}, "on_each_pair's_order": {"agree": 1, "disagree": 0}}, "PBEsol against r²SCAN": {"on_each_member's_sign": {"agree": 1, "disagree": 0, "too_close_to_tell": 1}, "on_each_pair's_order": {"agree": 1, "disagree": 0}, "mean_difference": 0.6, "mean_absolute_difference_as_percent_of_the_mean_size": 6.6, "mean_absolute_difference_in_changes_between_members_as_percent_of_their_mean_size": 6.7}, "LAK against r²SCAN": {"on_each_member's_sign": {"agree": 1, "disagree": 0, "too_close_to_tell": 1}, "on_each_pair's_order": {"agree": 1, "disagree": 0}, "mean_difference": -0.57, "mean_absolute_difference_as_percent_of_the_mean_size": 6.4, "mean_absolute_difference_in_changes_between_members_as_percent_of_their_mean_size": 6.4}, "PBEsol+SOC against r²SCAN": {"on_each_member's_sign": {"agree": 1, "disagree": 0, "too_close_to_tell": 1}, "on_each_pair's_order": {"agree": 1, "disagree": 0}, "mean_difference": 0.44, "mean_absolute_difference_as_percent_of_the_mean_size": 5.3, "mean_absolute_difference_in_changes_between_members_as_percent_of_their_mean_size": 5.3}}}]}